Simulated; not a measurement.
{"film": "amorphous In–Ga–Zn oxide (In:Ga:Zn = 1:1:2)", "defect": "one added F", "series": "Added F atoms in amorphous In–Ga–Zn oxide (In:Ga:Zn = 1:1:2), from site to site", "method": "Plane-wave PAW DFT in our DFT code, at the one k-point (¼, ¼, ¼) and at the film's own fixed lattice. r²SCAN found the structures, with the middle of a smooth cutoff at 330 eV in the searches and then at 540 eV. HSE06, DD-PBE0 and HISS are single points at those structures, at 510 eV. DD-PBE0 has 1/ε∞ = 0.28 of exact exchange, by the film's calculated ε∞, and HISS is a double range-separated hybrid. An even number of electrons was relaxed without spin, and then tested for a lower magnetic state in r²SCAN, but not in the hybrids. \"HSE06, relaxed\" is no single point, but has each structure converged again in HSE06. At each charge DFT relaxed starting structures about the site. Where a first round of those gave a form of the wanted sort, with an even number of electrons, a learned potential proposed more. The lowest form of that sort was taken, which needn't be the lowest in the cell. Where hops were searched, it then settled, step by step, into any lower minimum that it reaches with its charge kept, either over less than 0.2 eV or, if that minimum is no hop away, by a way no higher than its lowest hop. The film wasn't annealed about it. Only the ion F⁻ was searched, between the film's atoms or in the place of an O that it pushes out. The first starts lay within about 3.5 Å of the chosen O, and were followed wherever they relaxed to. A formation energy has the Fermi level at the same method's conduction edge, counts F from ½F₂ at rest, and has Kumagai and Oba's correction for a charge's images. The edges are from a 2×2×2 mesh through Γ. Electrons that spread over more than a quarter of the atoms are the band's, and give no value. Atoms' charges and spins, lengths and harmonic wavenumbers are r²SCAN's, the last with all but the defect's own atoms held. A free energy adds the ideal gases, those atoms' modes and an O₂'s spin states, less the chosen O's three modes for each O of the film that those atoms include or replace, and no other change in the film's vibrations or edges. To see whether the glass itself had relaxed, each of r²SCAN's forms was undone and relaxed, which can miss a gain. A form one hop away wasn't, and may include one. It's the end of a hop that was recorded, and others may end lower. In, Ga and Zn count as bonded to O, F or N within 2.65, 2.35 and 2.5 Å, and to Cl within 0.35 more. Two anions are bonded within 2.1 Å, or 2.3 with Cl. A metal's count of O leaves out an added O₂. Its bond to O is broken or made if it passes that length by 0.15 Å on both sides. Coordinates are in Å from the middle of the defect's anions, or from the O that has most of a lone hole, as are a form's distances to the chosen site and to other forms. The film's change leaves out any atom that is added or taken out, with its bonds.", "film's_making": "The film is modelled by 8 cubic, periodic and stoichiometric cells of 162 atoms, with no surface and no hydrogen of their own. A learned potential cooled each from a melt, at 30 K/ps from 1,900 to 700 K, at no pressure. Most compositions were cooled more slowly, but those like this one then tend to crystallise. r²SCAN relaxed the cells to zero pressure, though a cube keeps a shear stress of about 1 GPa, and aged them: it put a vacancy (neutral, and +2) or a proton at each O, or a hydride beside each metal atom, relaxed, undid that and relaxed again, and kept any form that was over 0.04 eV lower with no O–O or metal–metal bond. A wider search can still find lower ones. A sputtered or ALD film isn't made so, and its structure may differ.", "known_errors": "At 30 sites of ten such defects in three compositions, r²SCAN's search was repeated with up to twice the starts and other random shakes. Of their 55 forms, 51 kept their energy within 0.05 eV. The other four differed by 0.3 to 0.5 eV (20 to 35% of r²SCAN's mean gap), two each way, so a search can miss a lower form. In cells four times as large, relaxed again in r²SCAN at the lower cutoff and with no new search, 55 formation energies moved by 0.13 eV, and 39 levels by 0.12 (root mean squares; both about 9% of that gap). Those of charged added O, of two holes and of two trapped electrons moved by up to 0.5. At the same structures, 16 r²SCAN levels differed in VASP by 0.04 eV, and 47 formation energies by 0.08 (root mean squares; 3 and 6% of that gap).", "lab_check": "No energy or level of this defect in an amorphous film was compared with a measurement, so those and their trends with composition are unchecked. In crystals, the enthalpies of making ZnF₂ and GaF₃ from their metals' oxides and F₂, with O₂ given off, were compared with measured ones, at 298 K and with r²SCAN's harmonic modes. HSE06's were 2.5% off (0.05 eV for each F; a root mean square), within our bar of 0.2 eV, r²SCAN's and DD-PBE0's 3%, and HISS's 6%. HSE06's gap of amorphous InGaZnO₄ is 21% under measured ones, and DD-PBE0's and HISS's are 8 to 9% over.", "cell": {"atoms": "In18 Ga18 Zn36 O90", "side_Å": 12.79, "film's_density_g/cm³": 5.67}, "site": "cell 2, site 126, an O that was chosen at random, apart from its cell's others", "cell's_gap_eV": {"r²SCAN": 1.35, "HSE06": 2.46, "DD-PBE0": 3.45, "HISS": 3.37, "HSE06, relaxed": 2.51}, "calculated_static_permittivity_in_the_correction": 11.5, "charges": [{"charge": "−1", "starting_structures": "45", "it_is": "a fluoride ion", "its_anions": [{"atom": "F", "its_metals_(and_how_many_O_each_has)": "Zn at 1.98 Å (3 O), Zn at 2.04 Å (3 O), In at 2.46 Å (5 O)", "Bader_charge_e": -0.81}], "from_the_chosen_site_Å": 3.91, "film's_change": {"furthest_move": "Zn by 0.32 Å"}, "atoms_within_3.5_Å_xyz": "F 0.00 0.00 0.00; Zn 0.67 -1.82 -0.44; Zn -1.46 0.93 -1.08; In 2.15 0.63 1.03; O 2.37 -1.01 -0.27; O -1.02 2.43 0.15; O 0.76 0.77 2.52; O -2.53 -0.58 -0.98; Zn -0.87 1.80 1.97; O 2.24 1.70 -0.83; O 0.42 -2.64 1.39; Zn 0.63 2.65 -1.36; O -0.60 -2.78 -1.45; O -0.69 1.89 -2.60; Zn 2.88 -0.01 -1.93", "its_own_atoms'_wavenumbers_cm⁻¹": [422, 274, 156], "formation_energy_eV": {"r²SCAN": -3.46, "HSE06": -3.5, "DD-PBE0": -3.98, "HISS": -4.24, "HSE06, relaxed": -3.52}, "of_which_the_images'_correction_in_r²SCAN_eV": 0.13, "to_add_for_a_free_energy_eV": {"against": "1 bar of F₂", "100 °C": 0.32, "250 °C": 0.44}}], "note_on_the_runs": "A run of rough relaxations has up to four, with the time of all and the steps of the longest.", "run_times": ["rough r²SCAN relaxations of a search, in our DFT code, 13 runs (162 to 163 atoms): 108 to 1,379 s each on 4 vCPUs (AMD EPYC, Intel Xeon).", "relaxations with a learned potential, and not DFT (163 atoms): 6 s on one shared H100.", "r²SCAN relaxation and single point, in our DFT code, 2 runs (162 to 163 atoms): 199 to 222 s each on 8 vCPUs (AMD EPYC).", "single points in HSE06, DD-PBE0, HISS, with the search for lower states, in our DFT code (163 atoms): 40 s on one H100.", "HSE06 relaxation and single point, in our DFT code (163 atoms): 23 s on one H100.", "r²SCAN force constants by finite differences, in our DFT code, 2 runs (162 to 163 atoms): 193 to 563 s each on 8 vCPUs (AMD EPYC, Intel Xeon).", "the molecule F₂ in each method, with its modes, in our DFT code (2 atoms): 385 s on 8 vCPUs (Intel Xeon).", "rough r²SCAN relaxations of a search, in our DFT code (162 atoms): 45 s on 8 vCPUs (AMD EPYC).", "single points in HSE06, DD-PBE0, HISS, with the search for lower states, in our DFT code (162 atoms): 46 s on one H200.", "HSE06 relaxation and single point, in our DFT code (162 atoms): 19 s on one H200.", "single points in r²SCAN, HSE06, DD-PBE0, HISS, with the search for lower states, in our DFT code (162 atoms): 120 s on one H200.", "single points in HSE06, with the search for lower states, in our DFT code (162 atoms): 39 s on one H200."]}